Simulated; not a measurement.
{"property": "hyperfine couplings of a paramagnetic defect, as ESR and ENDOR would see them", "host": "monoclinic HfO₂", "formula": "HfO2", "defect": "Sr on a site of Hf next to a vacancy of O", "symbol": "Sr_Hf–v_O", "charge": 1, "spin_S": "1/2", "lies_on": "site 2 of O's 2 kinds (3 Hf at a mean 2.08 Å in the crystal)", "method": "Every coupling is calculated by DFT, and not measured, in the plane-wave PAW program VASP 6.6.1 (a patched build), with the tensors as in Szász, Hornos, Marsman and Gali (Phys. Rev. B 88, 075202). Each is under its method's name: the screened hybrid HSE06; DD-PBE0, an unscreened hybrid with a share of 1/ε∞ = 0.22 of exact exchange (with ε∞ from r²SCAN in our DFT code); the meta-GGA r²SCAN; or the GGA PBEsol. With less exact exchange a trapped carrier tends to spread further. The cell has 144 sites, on r²SCAN's lattice from our DFT code, with the Γ point alone, a cutoff of 400 eV and the PAW files Hf_sv, O and Sr_sv_GW. The starting structure and the spin came from an earlier search over sites, shapes and spins, in r²SCAN and HSE06 in our DFT code. HSE06 relaxed it at that spin, aiming at forces under 0.05 eV/Å. Each method was then made self-consistent at that one structure and spin, from HSE06's orbitals. The contact term includes VASP's perturbative term for the core's polarisation at O, which VASP finds with a GGA's potential in every method. It leaves out the frozen core's polarisation at Hf and Sr. No quadrupole coupling is given for Hf, as the field gradient there depends too much on the PAW file or on spin–orbit coupling. The calculation is scalar-relativistic, with no spin–orbit coupling, and so has no g shift and no orbital term. It has no vibrations either. Nuclear spins, moments and abundances are from EasySpin's table, after Stone (IAEA INDC(NDS)-0658 and 0650).", "lab_check": "For nuclei other than transition-metal guests' own, the method passed its check against 73 measured couplings of 45 centres: HSE06's median error in a coupling's size was 7%, with 65 within 30%. DD-PBE0's was 7%, r²SCAN's 10% and PBEsol's 19%. HSE06's median error in 16 measured quadrupole couplings' sizes was 8%, and 58 of 71 centres had the point group of their source's model. Signs weren't checked, and many of the measured values were read from abstracts or from others' tables. Another 8 measured centres have no finished calculation.", "known_error": "In tests in HSE06 on a few centres, the largest coupling of the atom with the most spin changed by up to 7% in a cell twice as large (5 centres, in SiC, AlN, Si₃N₄ and HfO₂), by up to 3% with a higher cutoff and finer grids (9 centres), and by under 1% when relaxed further (10). In the first two of those tests, weaker couplings changed by up to 11% and 6%. All of those were at the Γ point. For five more centres in smaller cells of InGaZnO₄, In₂O₃ and ZnO, three of them at a mean-value point, the higher cutoff and finer grids changed none by over 4%. In narrower gaps the spin reaches further, and the errors are larger: for Se⁺ in Si, in PBEsol, 512 sites on a mesh changed the nearest Si's coupling by about 20%, and a weaker one by over a factor of two. Each PAW file was tested on a few small radicals or free ions, against all-electron X2C in PySCF in the same functional, with the coupling's operator by our own code. Each isotope below has VASP's error in a for the worst test with s-like spin, and for the worst with pure p or d spin, whose a comes from polarisation alone, where there was such a test. Those errors are percentages of the all-electron HSE06 value, and a positive one lies on the side away from zero. With p or d spin, much of r²SCAN's and PBEsol's difference from HSE06 in a is this error in the core's treatment, so b and the atoms' spins compare the functionals more fairly. The field gradients weren't tested in that way. Quadrupole couplings of B, Zn, Ga, Ge and In may be somewhat off. Searching 61 defects again, with three times the random moves, found a lower state at 7 of their 183 stable charges (4%).", "definitions": "Couplings are for H = S·A·I, with the state's whole spin S, and include the sign of the isotope's magnetic moment. The isotropic part a is the contact term. The axial part b is half of the dipolar principal value of largest size, so an axial tensor has a + 2b along its axis and a − b across it. At g = 2, 28.0 MHz splits a line by 1 mT. Vzz is the electric field gradient's principal value of largest size, and η is |Vxx − Vyy|/|Vzz|. In the methods other than HSE06, b and Vzz are from the principal values whose axes lie nearest to HSE06's. An atom's spin is the net spin, in electrons, of all the space that is nearer to it than to any other atom, so a vacancy's is shared among its neighbours. The parts by angular momentum are those within its PAW sphere, which misses much of a diffuse orbital and can take in some of a neighbour's. Places are in Å from the defect's middle. They and the axes are in the Cartesian frame of the primitive cell below. A small v is a vacancy.", "notes": ["In the search this charge was never the lowest, at any Fermi level in the gap, so it would be seen only out of equilibrium, as after light or irradiation."], "structure_in_HSE06": {"in_words": "One Sr lies on a 7-fold site of Hf, with 7 O at 2.29 to 3.08 Å. A 3-fold site of O is empty, 1.82 Å from the Sr.", "atoms_as_element_x_y_z_spin": ["Sr -0.77 0.45 -0.17 0.01", "O 2.69 -0.86 0.94 0.00", "Hf 2.06 -2.14 -0.63 0.00", "O -1.77 -1.00 -1.65 0.00", "O 0.19 2.52 -0.68 0.72", "Hf 1.56 0.30 2.28 0.00", "O -0.10 1.27 1.95 0.00", "O 1.06 -1.07 -2.13 0.00", "O -2.14 -1.05 1.14 0.01", "O -2.08 1.74 -1.84 0.00", "O -2.58 1.79 0.96 0.00", "O 0.19 -2.92 -0.71 0.00", "O 0.36 -1.31 2.71 0.00", "O 2.55 1.77 0.90 0.00", "O 0.75 4.68 0.15 0.23"]}, "spin_on_all_atoms_by_element": {"HSE06": {"Hf": -0.04, "O": 1.02, "Sr": 0.01}, "DD-PBE0": {"Hf": -0.03, "O": 1.02, "Sr": 0.01}, "r²SCAN": {"Hf": -0.04, "O": 1.03, "Sr": 0.01}, "PBEsol": {"Hf": -0.03, "O": 1.02, "Sr": 0.01}}, "isotopes": {"⁸⁷Sr": {"I": "9/2", "γ/2π_MHz/T": -1.851, "Q_barn": 0.305, "natural_abundance_percent": 7.0, "tests_on_radicals": {"with s-like spin": {"all_electron_a_in_HSE06_MHz": -405, "VASP's_error_percent": {"HSE06": -2, "r²SCAN": 24, "PBEsol": -1}}, "VASP's_error_in_b_in_HSE06_percent": 8}}, "¹⁷O": {"I": "5/2", "γ/2π_MHz/T": -5.774, "Q_barn": -0.0256, "natural_abundance_percent": 0.038, "tests_on_radicals": {"with s-like spin": {"all_electron_a_in_HSE06_MHz": -275, "VASP's_error_percent": {"HSE06": 3, "r²SCAN": 15, "PBEsol": 6}}, "with pure p spin": {"all_electron_a_in_HSE06_MHz": -58.8, "VASP's_error_percent": {"HSE06": 5, "r²SCAN": 69, "PBEsol": 19}}, "VASP's_error_in_b_in_HSE06_percent": 2}}, "¹⁷⁷Hf": {"I": "7/2", "γ/2π_MHz/T": 1.728, "Q_barn": 3.37, "natural_abundance_percent": 18.6, "tests_on_radicals": {"with pure d spin": "none", "with s-like spin": {"all_electron_a_in_HSE06_MHz": 511, "VASP's_error_percent": {"HSE06": 10, "r²SCAN": 10, "PBEsol": 12}}, "VASP's_error_in_b_in_HSE06_percent": -7}}}, "about_the_shells": "No symmetry was imposed on the runs. The approximate point group has those of the crystal's operations that keep the nearby atoms within 0.07 Å (0.2 Å in a flexible network, if its bonds match), and the main spins and their couplings within 15%, in HSE06 or on a mesh if one was run. Spins and tensors are averaged over it, since the supercell and its k-point often have less symmetry than the defect. Where they split like nuclei by more than that, the group found is too low. A shell is the nuclei of one element that lie about as far from the defect's middle and whose principal values match within about 5% of the largest, by symmetry or by chance. Its values are their mean, and its place, neighbours and axis are those of one of them. Only the defect's own atoms, those with the most spin and the most strongly coupled are given, and none that lies nearly as close to the defect's image in the next cell. The values are for one frozen structure, whose spin can be gathered on fewer atoms than ESR finds. A real centre that hops or tunnels between like distortions shows their average, and one on another of the host's sites may differ.", "approximate_point_group": "C1", "shells": [{"nucleus": "⁸⁷Sr", "count": 1, "role": "the defect's own", "place_Å": "-0.77 0.45 -0.17", "from_the_nearest_atom_with_the_most_spin_Å": 2.34, "neighbours": "7 O at 2.29 to 3.08 Å", "spin_on_each_atom": {"HSE06": 0.011, "DD-PBE0": 0.011, "r²SCAN": 0.01, "PBEsol": 0.01}, "spin_in_its_sphere_in_HSE06": {"s": 0.003, "p": 0.007, "d": 0.004, "f": 0.002}, "isotropic_a_MHz": {"HSE06": -8.91, "DD-PBE0": -8.8, "r²SCAN": -11.0, "PBEsol": -5.82}, "axial_b_MHz": {"HSE06": -4.1, "DD-PBE0": -4.1, "r²SCAN": -4.38, "PBEsol": -4.11}, "principal_values_in_HSE06_MHz": [-17.1, -4.91, -4.72], "axis_of_b_in_HSE06": "0.57 0.76 -0.31", "quadrupole_coupling_eQVzz/h_MHz": {"HSE06": 124, "DD-PBE0": 124, "r²SCAN": 127, "PBEsol": 122}, "η_in_HSE06": 0.98}, {"nucleus": "¹⁷O", "count": 1, "role": "the one with the most spin in HSE06", "place_Å": "0.19 2.52 -0.68", "neighbours": "2 Hf at 2.06 to 2.21 Å and 1 Sr at 2.34 Å", "spin_on_each_atom": {"HSE06": 0.717, "DD-PBE0": 0.7, "r²SCAN": 0.628, "PBEsol": 0.495}, "spin_in_its_sphere_in_HSE06": {"s": 0.012, "p": 0.583}, "isotropic_a_MHz": {"HSE06": -56.0, "DD-PBE0": -53.4, "r²SCAN": -86.7, "PBEsol": -30.6}, "core's_part_of_a_in_HSE06_MHz": 92.0, "axial_b_MHz": {"HSE06": -108, "DD-PBE0": -106, "r²SCAN": -96.0, "PBEsol": -73.2}, "principal_values_in_HSE06_MHz": [-273, 52.4, 52.2], "axis_of_b_in_HSE06": "-0.17 0.93 0.32", "quadrupole_coupling_eQVzz/h_MHz": {"HSE06": -12.9, "DD-PBE0": -12.6, "r²SCAN": -11.1, "PBEsol": -8.2}, "η_in_HSE06": 0.14}, {"nucleus": "¹⁷O", "count": 1, "place_Å": "0.75 4.68 0.15", "from_the_nearest_atom_with_the_most_spin_Å": 2.38, "neighbours": "3 Hf at 2.05 to 2.19 Å", "spin_on_each_atom": {"HSE06": 0.23, "DD-PBE0": 0.239, "r²SCAN": 0.252, "PBEsol": 0.251}, "spin_in_its_sphere_in_HSE06": {"s": 0.006, "p": 0.201}, "isotropic_a_MHz": {"HSE06": -37.8, "DD-PBE0": -35.7, "r²SCAN": -46.8, "PBEsol": -21.6}, "core's_part_of_a_in_HSE06_MHz": 32.6, "axial_b_MHz": {"HSE06": -38.2, "DD-PBE0": -39.4, "r²SCAN": -41.0, "PBEsol": -38.9}, "principal_values_in_HSE06_MHz": [-114, 0.84, -0.03], "axis_of_b_in_HSE06": "0.45 0.88 0.11", "quadrupole_coupling_eQVzz/h_MHz": {"HSE06": -3.6, "DD-PBE0": -3.77, "r²SCAN": -3.89, "PBEsol": -3.73}, "η_in_HSE06": 0.36}, {"nucleus": "¹⁷⁷Hf", "count": 1, "place_Å": "2.09 3.29 -0.54", "from_the_nearest_atom_with_the_most_spin_Å": 2.06, "neighbours": "7 O at 2.05 to 2.19 Å", "spin_on_each_atom": {"HSE06": -0.023, "DD-PBE0": -0.022, "r²SCAN": -0.021, "PBEsol": -0.015}, "spin_in_its_sphere_in_HSE06": {"s": -0.001, "p": -0.001, "d": -0.024}, "isotropic_a_MHz": {"HSE06": -25.4, "DD-PBE0": -24.8, "r²SCAN": -24.6, "PBEsol": -19.1}, "axial_b_MHz": {"HSE06": 0.73, "DD-PBE0": 0.7, "r²SCAN": 0.58, "PBEsol": 0.3}, "principal_values_in_HSE06_MHz": [-26.6, -25.7, -23.9], "axis_of_b_in_HSE06": "0.47 -0.34 0.82"}, {"nucleus": "¹⁷⁷Hf", "count": 1, "place_Å": "-0.53 2.86 -2.75", "from_the_nearest_atom_with_the_most_spin_Å": 2.21, "neighbours": "7 O at 2.04 to 2.26 Å", "spin_on_each_atom": {"HSE06": -0.008, "DD-PBE0": -0.008, "r²SCAN": -0.009, "PBEsol": -0.007}, "spin_in_its_sphere_in_HSE06": {"p": -0.001, "d": -0.009}, "isotropic_a_MHz": {"HSE06": -13.0, "DD-PBE0": -12.6, "r²SCAN": -12.9, "PBEsol": -9.96}, "axial_b_MHz": {"HSE06": 0.36, "DD-PBE0": 0.35, "r²SCAN": 0.36, "PBEsol": 0.27}, "principal_values_in_HSE06_MHz": [-13.7, -13.1, -12.3]}, {"nucleus": "¹⁷O", "count": 1, "place_Å": "0.65 1.32 -3.35", "from_the_nearest_atom_with_the_most_spin_Å": 2.97, "neighbours": "3 Hf at 2.04 to 2.20 Å", "spin_on_each_atom": {"HSE06": 0.018, "DD-PBE0": 0.019, "r²SCAN": 0.025, "PBEsol": 0.031}, "spin_in_its_sphere_in_HSE06": {"s": 0.001, "p": 0.017}, "isotropic_a_MHz": {"HSE06": -2.89, "DD-PBE0": -2.73, "r²SCAN": -4.1, "PBEsol": -1.77}, "core's_part_of_a_in_HSE06_MHz": 2.71, "axial_b_MHz": {"HSE06": -3.34, "DD-PBE0": -3.44, "r²SCAN": -4.36, "PBEsol": -4.97}, "principal_values_in_HSE06_MHz": [-9.57, 0.6, 0.29], "axis_of_b_in_HSE06": "-0.18 -0.06 0.98", "quadrupole_coupling_eQVzz/h_MHz": {"HSE06": 1.34, "DD-PBE0": 1.3, "r²SCAN": 1.17, "PBEsol": 1.02}, "η_in_HSE06": 0.89}, {"nucleus": "¹⁷⁷Hf", "count": 1, "place_Å": "-0.99 5.81 -0.10", "from_the_nearest_atom_with_the_most_spin_Å": 3.54, "neighbours": "7 O at 2.06 to 2.24 Å", "spin_on_each_atom": {"HSE06": -0.002, "DD-PBE0": -0.002, "r²SCAN": -0.003, "PBEsol": -0.003}, "spin_in_its_sphere_in_HSE06": {"d": -0.002}, "isotropic_a_MHz": {"HSE06": -6.33, "DD-PBE0": -6.38, "r²SCAN": -7.49, "PBEsol": -6.66}, "axial_b_MHz": {"HSE06": -0.17, "DD-PBE0": -0.17, "r²SCAN": -0.19, "PBEsol": -0.18}, "principal_values_in_HSE06_MHz": [-6.67, -6.2, -6.13], "axis_of_b_in_HSE06": "0.79 -0.61 -0.07"}, {"nucleus": "¹⁷⁷Hf", "count": 1, "place_Å": "1.50 5.38 2.09", "from_the_nearest_atom_with_the_most_spin_Å": 4.19, "neighbours": "7 O at 2.02 to 2.26 Å", "spin_on_each_atom": {"HSE06": 0.001, "DD-PBE0": 0.001, "r²SCAN": 0.0, "PBEsol": 0.0}, "isotropic_a_MHz": {"HSE06": 1.95, "DD-PBE0": 1.98, "r²SCAN": 0.81, "PBEsol": -0.39}, "axial_b_MHz": {"HSE06": 1.13, "DD-PBE0": 1.17, "r²SCAN": 1.2, "PBEsol": 1.21}, "principal_values_in_HSE06_MHz": [4.22, 0.91, 0.73], "axis_of_b_in_HSE06": "0.33 0.23 0.92"}], "agreement_between_methods": {"about": "Each is against HSE06. The overlap is 1 − Σ|s − s′|/Σ(|s| + |s′|) over all atoms, and is 1 where their spins are the same. The counts and the mean are over the shells above that have a principal value of 5 MHz or more in HSE06, and the mean is of the changes' sizes, in the principal value whose axis lies nearest to that of HSE06's largest. DD-PBE0 has nearly HSE06's share of exact exchange in this host, so their agreement is little test.", "DD-PBE0": {"overlap_of_the_atoms'_spins": 0.98, "shells_with_the_same_sign_of_a": "7 of 7", "same_strongest_shell": true, "mean_change_in_the_largest_principal_value_percent": 1}, "r²SCAN": {"overlap_of_the_atoms'_spins": 0.91, "shells_with_the_same_sign_of_a": "7 of 7", "same_strongest_shell": true, "mean_change_in_the_largest_principal_value_percent": 12}, "PBEsol": {"overlap_of_the_atoms'_spins": 0.79, "shells_with_the_same_sign_of_a": "7 of 7", "same_strongest_shell": true, "mean_change_in_the_largest_principal_value_percent": 20}}, "host_crystal": {"space_group": "P2_1/c", "primitive_cell_Å": ["5.1136 0.0000 -0.0068", "0.0000 5.1816 0.0000", "-0.8647 0.0000 5.2237"], "supercell_matrix": [[-1, 2, -1], [1, 2, 1], [2, -1, -1]], "nearest_image_Å": 12.4}, "run_times": ["a rough start in PBEsol or PBEsol+U, an HSE06 relaxation, and the couplings in HSE06 and then in the three other methods, in VASP (143 atoms): 5,662 s on 16 vCPUs (Intel Xeon)."]}